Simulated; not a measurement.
{"step": "O2* → 2 O*", "covered_by": "acac*, 3 in the cell, or 1.6 a nm²", "abbreviations": {"acac": "acetylacetonate, C5H7O2"}, "face": "Ir(211)", "about": "Part of a network of reactions for the thermal atomic layer deposition of Ir on itself. The slab was cut from the crystal at rev-vdW-DF2's lattice (a = 3.859 Å), and is 8.5 Å thick, with its lowest 50% of atoms held. It has (111) terraces three atoms wide, between (100) steps. In rev-vdW-DF2's tests of this slab with Cl, CO and an adatom, a finer k-mesh than the energies' moved an energy of adsorption by up to 0.008 eV (0.4%), a wider cell (where the site was the same) by 0.009 eV (0.5%), and more held layers by 0.02 eV (1.2%), where the percentages are of those energies' mean size.", "method": "Plane-wave PAW DFT in our DFT code. rev-vdW-DF2 made the structures and vibrations, from starts that learned potentials proposed, and r²SCAN+rVV10, optB88-vdW and RPBE are single points on those structures. optB88-vdW is close kin to rev-vdW-DF2, so their agreement shows little. RPBE has no dispersion, so it binds large fragments too weakly, to the slab and to each other. A star marks what is adsorbed. Energies are electronic, with no zero-point energy unless they say so. PET-MAD ran with D3 dispersion. The slab is Ir120, with its lowest 60 atoms held, in a cell of 1.82 nm² by 27.5 Å, with a dipole correction. Its k-mesh is 2×2 shifted for structures and 2×2 shifted for energies, which are extrapolated from a Gaussian smearing of 0.2 eV. Each energy had a search for lower electronic states. rev-vdW-DF2's also tested for a magnet, and the other methods have spin only where it found one. In a bond or a structure the slab's atoms are marked (s) and the layer's (l), and z is from the slab's highest atom under the layer alone. Atoms count as bonded within 1.22 times the sum of their covalent radii plus 0.1 Å, and hollows of different stacking aren't told apart. Wavenumbers are with the slab held still, so by the reduced mass the stretch of a bond to one of its atoms is too low, by up to about half where that atom is much the lighter. The layer is held still too, so the stretch of a heavy atom's bond to one of its light atoms can be several times too low. The layer's copies are spectators, and whatever the equation names is added to them. Every structure has that same count, which stay whole on the slab but are arranged anew, and its energy is taken against the layer alone, as its own search arranged it, which needn't be the lowest way. What is added can squeeze the spectators into the rest of a small cell, which can cost more than on a wide face at this coverage. Only a metal atom that is added, bare or in a complex, may bond to spectators, and not if one of its ligands is their like. Any other bond to one counts as another species, and so as another step. Whether such a layer would form, or last at a process's temperature, isn't tested here. Each reactant and product is at its lowest found, in a cell of its own with the whole layer. But O2* was sought by landing the free molecule, so a lower form may lie behind a barrier. A path may pass through such a form, and the values still count from the given one.", "the_layer_alone_in_rev-vdW-DF2": {"copies_by_their_bonds": {"C to 1 Ir (×2); O to 1 Ir (×2)": 2, "C to 1 Ir (×3); O to 1 Ir (×2)": 1}}, "search": "The learned potential PET-MAD began 18 scans and 40 guesses with the bonds half made, tried tops in 64 further arrangements of the spectators, and refined the lowest. DFT tried 4 of its lowest paths, and a lower one may exist. Moves between sites, of the spectators too, are taken to be faster than the step.", "known_errors": ["Against 15 barriers of small molecules on Ru, Rh, Ir and NiAl, derived from measurements (three are those of functionals that match molecular beams, one of them RPBE), the mean absolute error was 0.41 eV (46% of the mean size) in rev-vdW-DF2, 0.50 (55%) in r²SCAN+rVV10, 0.35 (39%) in optB88-vdW and 0.16 (18%) in RPBE. On average rev-vdW-DF2 put the 7 from the gas 0.56 eV (77%) too low, the 5 splittings on the surface 0.29 eV (31%) too low and the 3 recombinations 0.28 eV (22%) too high. In rev-vdW-DF2, 29 differences between them of over 0.2 eV (0.87 on average) were 58% off, and 86% had the right sign. So rev-vdW-DF2 missed our pass mark (0.2 eV and 25%, with differences under 50% off and 85% right in sign). RPBE met it. Trends between faces are barely tested. No measured case had a halogen, a precursor or a large ligand, or was on Mo or a silicide.", "That check is of clean faces. Among spectators only two values were checked, water's binding among O on Ru and CO's barrier to burning among O on Rh (with 0.44 of a layer, against the measured 0.5), and the mean absolute error was 0.18 eV (20% of the mean size) in rev-vdW-DF2, 0.33 (37%) in r²SCAN+rVV10, 0.18 (21%) in optB88-vdW and 0.27 (30%) in RPBE. These are too few for a pass.", "A lower arrangement may exist. A fragment that is no step's reactant has seldom had such a start.", "Of 161 random states and tops on covered faces, a search twice as long from another seed found one lower by over 0.1 eV for 29 (18%), by 1.12 eV at most, and only a higher one for 25. It found one for 1 of the 2 that had none.", "In 14 random cases with no spin in the narrower cells, VASP's r²SCAN+rVV10 gave the saddles' heights over their two ends within 0.008 eV of this program's on average (1.0% of their mean size), and 0.04 eV at worst."], "outcome": "In DFT a rough band between a minimum of the reactants and one of the products showed no saddle above both, so the top is the highest minimum on it.", "top_above_the_free_molecule_eV": {"covered": {"rev-vdW-DF2": -2.48, "r²SCAN+rVV10": -2.42, "optB88-vdW": -2.52, "RPBE": -2.04, "range": "0.48 eV, 20% of their mean size (0.10 eV without RPBE)", "signs": "agree"}, "clean": {"rev-vdW-DF2": -2.56, "r²SCAN+rVV10": -2.49, "optB88-vdW": -2.58, "RPBE": -1.97}}, "top_above_the_products_eV": {"covered": {"rev-vdW-DF2": 2.65, "r²SCAN+rVV10": 2.84, "optB88-vdW": 2.66, "RPBE": 2.42, "range": "0.42 eV, 16% of their mean size (0.19 eV without RPBE)"}, "clean": {"rev-vdW-DF2": 2.7, "r²SCAN+rVV10": 2.94, "optB88-vdW": 2.7, "RPBE": 2.6}}, "rise_of_the_top_from_the_clean_face_eV": {"rev-vdW-DF2": 0.07, "r²SCAN+rVV10": 0.07, "optB88-vdW": 0.06, "RPBE": -0.07, "range": "0.14 eV, of values near zero (0.01 eV without RPBE)", "signs": "differ, but only by RPBE's"}, "rates": {"about": "By transition-state theory, at kT/h over the highest in free energy of the top and the two sides, with no tunnelling, diffusion or count of equivalent paths. Where two fragments meet, a constant is per site, and is to be multiplied by both coverages. The adsorbate's atoms vibrate harmonically on a rigid slab, with imaginary modes and those under 50 cm⁻¹ raised to that, which understates the entropy of what is loosely bound. They leave out the layer's own vibrations and the entropy of its arrangements. The reactants apart have no energy here, so no rise to them is counted.", "°C": [200, 300, 400], "backward": {"rev-vdW-DF2_zero_point_change_to_the_top_eV": -0.02, "rev-vdW-DF2_prefactor_over_the_top_at_300_°C_per_s": "2.4e+13", "log10_rate_constant_per_s": {"rev-vdW-DF2": [-14.8, -9.8, -6.3], "r²SCAN+rVV10": [-16.8, -11.5, -7.7], "optB88-vdW": [-14.9, -9.8, -6.3], "RPBE": [-12.4, -7.8, -4.5], "range": [4.4, 3.7, 3.2], "range_without_RPBE": [2.0, 1.7, 1.4]}}}, "in_rev-vdW-DF2": {"apart": {"O*": "O to 2 Ir"}, "along_the_path": {"before": {"eV_against_the_top_on_the_structures_mesh": 0.0, "parting_O1–O2_Å": 1.48, "bonded": "O to 1 Ir (×2)"}, "top": {"eV_against_the_top_on_the_structures_mesh": 0.0, "parting_O1–O2_Å": 1.48, "bonded": "O to 1 Ir (×2)"}, "after": {"eV_against_the_top_on_the_structures_mesh": -1.26, "parting_O1–O2_Å": 2.94, "bonded": "O to 1 Ir (×2)"}}, "at_the_top": {"bonds_to_the_slab_Å": {"O1–Ir(s)": [1.92], "O2–Ir(s)": [1.92]}, "own_bonds_Å": {"O1–O2": 1.48}, "bader_charge_e": -0.79, "bader_charges_e": {"O1": -0.39, "O2": -0.39}, "work_function_eV": {"the_layer_alone": 4.23, "with_it": 4.18}, "wavenumbers_cm-1": "85 254 268 277 562 568", "to_the_nearest_spectators_Å": ["O2–O(l) 3.71", "O2–H(l) 3.75", "O1–H(l) 4.80"], "structure_Å": "O1 0.00 0.00 1.76; O2 0.28 -1.45 1.76; Ir(s) -0.59 0.52 0.01; Ir(s) -0.06 -2.14 0.00; O(l) 0.44 -5.14 2.04; H(l) -3.15 -2.85 2.33; H(l) 3.38 2.74 3.79"}}, "notes": ["In rev-vdW-DF2 the minimum just before the top lies 2.25 eV below the lowest state that the reactant's own search found, so no energy or rate is taken from that state.", "Some of the clean face's values are from a cell of another width."], "run_times": ["a search for a fragment's layers with the learned potential PET-MAD (260 atoms): 10,130 s on 16 vCPUs (AMD EPYC).", "anneals by molecular dynamics, and relaxations with a learned potential, and not DFT (162 atoms): 131 s on one shared H100.", "relaxations with a learned potential, and not DFT (162 atoms): 2 s on one shared H100.", "rev-vdW-DF2 relaxation of a slab in our DFT code, 5 runs (162 atoms): 680 to 1,694 s each on 16 vCPUs (AMD EPYC).", "rev-vdW-DF2 single point on a slab in our DFT code, with a search for lower electronic states, 4 runs (162 to 164 atoms): 196 to 1,807 s each on 16 vCPUs (AMD EPYC, Intel Xeon).", "a search for a fragment's poses with the learned potential PET-MAD (122 atoms): 337 s on 16 vCPUs (Intel Xeon).", "a search for a step's saddles with the learned potential PET-MAD, 2 runs (122 to 164 atoms): 939 to 3,311 s each on 16 vCPUs (Intel Xeon).", "a search for a fragment's poses among spectators with the learned potential PET-MAD (164 atoms): 923 s on 16 vCPUs (Intel Xeon).", "rev-vdW-DF2 search for a saddle and its ends in our DFT code, with the learned potential PET-MAD choosing the steps (164 atoms): 4,778 s on 16 vCPUs (AMD EPYC).", "r²SCAN+rVV10 single point on a slab in our DFT code, with a search for lower electronic states, 2 runs (162 to 164 atoms): 373 to 1,137 s each on 16 vCPUs (AMD EPYC, Intel Xeon).", "optB88-vdW single point on a slab in our DFT code, with a search for lower electronic states, 2 runs (162 to 164 atoms): 160 to 170 s each on 16 vCPUs (AMD EPYC, Intel Xeon).", "RPBE single point on a slab in our DFT code, with a search for lower electronic states, 2 runs (162 to 164 atoms): 75 to 88 s each on 16 vCPUs (AMD EPYC).", "rev-vdW-DF2 force constants of an adsorbate by finite differences in our DFT code (164 atoms): 615 s on 16 vCPUs (AMD EPYC)."]}